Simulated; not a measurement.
{"formula": "Fr2NaPuCl6", "space_group": "Fm-3m", "property": "magnetic ground state among collinear orders", "method": {"name": "r²SCAN+rVV10", "program": "dft", "known_error": "On compounds of Ce, Yb and the actinides in our tests, it told rightly whether a magnet has a net moment or is an antiferromagnet in 29 of 41, and gave moments to 30 of 43 that have no magnetic order."}, "notes": ["The moments are spins alone, and a site's is that within a sphere whose radius is about 0.4 of its atom's shortest bond.", "Nearly all the compounds of Fr from which the hull is built are copies of like elements' compounds, so a missing competing phase is likelier than usual.", "A partly filled 5f shell has several states in r²SCAN, and a calculation can end in one that is up to 0.1 eV per atom above the lowest, with another gap and another ranking of the magnetic orders.", "The moments on plutonium are the spins alone, without the orbital moment, which opposes the spin and is usually as large or larger. The real moments on plutonium, and their order, may be quite different, or they may vanish. With five 5f electrons plutonium's real moment is about 1 μB at most, and with six it is zero, so a larger spin here doesn't mean a larger real moment.", "r²SCAN puts the filled 5f levels of plutonium too high and the empty ones too low, so the real gap may be much wider than r²SCAN's, as it was by 1.5 to 2 eV in our tests of three dioxides. Spin–orbit coupling, which is left out, splits the 5f bands of plutonium, and may change the band gap markedly."], "caution": "Some of these results are doubtful; see the notes after them.", "structure": {"cell": {"a": 10.828}, "sites": [["Fr", "8c", 0.25, 0.25, 0.25], ["Na", "4a", 0, 0, 0], ["Pu", "4b", 0.5, 0.5, 0.5], ["Cl", "24e", 0.2506, 0, 0]], "relaxed_in": "r²SCAN+rVV10", "starting_structure": "a guess, made by putting other elements into another crystal's structure, with its cell estimated from like compounds, by learned potentials and a fit to DFT's volumes"}, "values": {"magnetic_order": "antiferromagnetic", "kind_of_order_is_decided_in_this_method": false, "net_moment_μB_per_formula_unit": 0.0, "site_moments_μB": {"Pu": [4.68, -4.68]}, "list_of_orders_from_another_structure_or_filling": [{"order": "the ground state's order (spins opposed in 2/3 of the Pu–Pu pairs at 7.65 Å)", "energy_meV_per_magnetic_atom": -580}, {"order": "spins opposed in half of the Pu–Pu pairs at 7.65 Å", "energy_meV_per_magnetic_atom": -516}, {"order": "parallel spins", "energy_meV_per_magnetic_atom": 0}]}, "ground_state": {"method": "r²SCAN+rVV10", "program": "dft", "energy_above_hull_meV_per_atom": 0}, "notes_on_the_results": {"notes": ["By their coarse meshes of k-points, the list's energies can be several meV off.", "The magnetic order is undecided, since the states that were compared may fill their orbitals differently. The values are for the one that ends lowest. Spins are opposed in 2/3 of the Pu–Pu pairs at 7.66 Å and in none at 10.83 Å. The spins form alternating (100) layers, 5.4 Å apart. With its spins parallel, the net moment is 5.00 μB per formula unit, which counts the spin outside the spheres too.", "This is the lowest state found from seven collinear starts. The list's distances and energies, per Pu, are from rougher runs with fewer k-points, on the structure to which parallel spins first relaxed. With the full k-points, this state lies 30 meV per Pu below parallel spins. In the list, the state at 0 is a metal.", "The starting structure's symmetry leaves electrons in a partly filled degenerate level, which this order's lower symmetry splits. Parallel spins weren't found with it split alike, so the difference between the two isn't a coupling of spins alone.", "Spin–orbit coupling, which the search of orders leaves out, splits an f shell's levels by itself, so the real crystal may gain nothing by distorting.", "In its magnetic order, a distortion strains the crystal by up to 0.2%, which is averaged out in the structure that is given.", "The list is from before parallel spins gained 553 meV per Pu, so its differences hold much of that gain, and aren't couplings of the spins.", "Its bands and formation energy have no values with spin–orbit coupling, since the further runs for that didn't find the crystal's gap again, even without the coupling.", "The sizes of their spin moments in μB with the coupling, and in brackets without it, are: Pu 4.52 (4.71)."]}}